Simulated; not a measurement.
{"formula": "Li2Ag2Au2InAl", "space_group": "P-4m2", "property": "Bader charges", "method": {"name": "r²SCAN, with Bader's analysis of the density", "program": "our DFT code", "known_error": "In our tests on over 100 crystals, our DFT code's and VASP's mean charges of an element differed by 0.01 e in the median, and by about 0.3 e at most, in perchlorates, where our DFT code's match a calculation with all the electrons."}, "notes": ["A Bader charge is not an oxidation state: in a salt it's usually smaller, and in an alloy it also counts how the atoms share the space.", "Our own script averages the atoms' charges, and gives any maximum of the density on a bond between two like atoms of a non-metal or metalloid to those atoms.", "Electrons between the atoms, as in an electride, count as an atom's unless the density has a maximum there.", "The values leave out spin–orbit coupling."], "values": {"mean_charges_e": {"Li": 0.86, "Ag": -0.49, "Au": -1.39, "In": 0.4, "Al": 1.64}, "mean_basin_volumes_Å3": {"Li": 3.4, "Ag": 21.2, "Au": 27.3, "In": 19.5, "Al": 8.2}}, "structure": {"cell": {"a": 4.415, "c": 6.739}, "sites": [["Li", "1a", 0, 0, 0], ["Li", "1c", 0.5, 0.5, 0.5], ["Ag", "2g", 0, 0.5, 0.2687], ["Au", "2g", 0, 0.5, 0.7228], ["In", "1b", 0.5, 0.5, 0], ["Al", "1d", 0, 0, 0.5]], "relaxed_in": "r²SCAN", "starting_structure": "a calculated one from the Open Quantum Materials Database"}, "ground_state": {"method": "r²SCAN", "program": "our DFT code", "energy_above_hull_meV_per_atom": 3, "magnetic_order": "none"}, "run_times": {"this_property": ["Our DFT code, r²SCAN single point with Bader charges (8 atoms, 640 k-points): 46 s on 4 vCPUs (Intel Xeon)."]}}